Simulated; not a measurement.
{"reaction": "ReCp(CO)2(NCMe) → ReCp(CO)2 + MeCN", "what": "Loss of NCMe from (acetonitrile)dicarbonyl(cyclopentadienyl)rhenium as a neutral molecule, in the gas", "ligands": {"Cp": "cyclopentadienyl", "CO": "carbonyl", "NCMe": "acetonitrile"}, "about": "Each species is calculated as one uncharged molecule in vacuum, in its lowest form found, whatever its form in a real solid, liquid or vapour. Molecules are chosen to fill series, and some have never been made.", "series": ["Loss of L from ReCp(CO)2L as a neutral molecule, in the gas"], "method": {"program": "The DFT code, in Gaussian basis sets, with all electrons and scalar relativity (X2C).", "structures": "Shapes, conformers and spins were searched with the learned potential OrbMol-v2. The lowest few of each spin were then relaxed in PBE0-D3(BJ), which also gave the harmonic vibrations. That used x2c-TZVPPall on C and H, and the energies' basis on other atoms.", "energies": "Single points on those structures, each with a search for lower electronic states, in x2c-TZVPPall (quadruple zeta from K on) with added diffuse functions, and with no counterpoise correction. Open shells are unrestricted, and so is a singlet where that lowers it. Each species has the spin that is lowest in ωB97M-V, which is the main method. ωB97M(2) is a double hybrid. Its second-order term can fail badly for a partly filled d shell, above all in the first row.", "CCSD(T)": "On restricted Hartree–Fock orbitals, in x2c-TZVPPall, plus MP2's change on going to x2c-QZVPPall with added diffuse functions. Hf to Hg instead have cc-pwCVTZ-PP and cc-pwCVQZ-PP, with core potentials. The valence is correlated, with any shells just under it, and the rest is frozen. It isn't extrapolated to a complete basis.", "thermal_terms": "An ideal gas at 1 bar, of rigid rotors with PBE0-D3(BJ)'s unscaled harmonic vibrations. The entropy of modes under about 100 cm⁻¹ is damped by Grimme's formula. Only one conformer counts, so entropies and free energies of floppy molecules are rough. All the methods share these terms, and the spin–orbit shift.", "charges_and_bond_orders": "Intrinsic charges and spin populations come from the DFT code's own form of intrinsic atomic orbitals, and bond orders are Wiberg–Mayer indices in similar orbitals.", "spin_orbit_coupling": "Its shift is that of self-consistent two-component PBE0, in a triple-zeta basis with spin–orbit core potentials on heavy atoms. A light degenerate radical has its first-order lowering instead, and a free F, Cl or Br atom has its hydride's shift plus that lowering (an atom's from the DFT code's built-in PBE atom)."}, "check_against_measurements": "This reaction counts as unchecked, as the check had too few cases like it. On 25 measured binding enthalpies of neutral ligands (mostly CO on transition metals, and amines and ethers on group 13), ωB97M-V is off by a mean of 13 kJ/mol (12%), and misses the marks that were set beforehand.", "check_of_the_search": "Of 139 random reactions that were searched again, with 2.5 times the effort and other random starts, 0 of 263 species and 2 of 32 saddles came out over 4 kJ/mol lower. The largest fall in a barrier was 41 kJ/mol (13%). The reaction enthalpies moved by a mean of 0.1 kJ/mol (0.04%). That leaves out 1 whose repeat hadn't ended.", "products_less_reactants": {"enthalpy_at_298_K_kJ_per_mol": {"ωB97M-V": 165.4, "PBE0-D3(BJ)": 183.8, "r²SCAN-D4": 187.3, "ωB97M(2)": 180.6, "CCSD(T)": 170.8}, "agreement": "The 5 values agree on its sign. They span 22 kJ/mol, or 13% of ωB97M-V's.", "its_parts_kJ_per_mol": {"ωB97M-V electronic energy": 176.1, "spin–orbit shift": -4.6, "PBE0-D3(BJ) zero-point energy": -5.7, "heating to 298 K": -0.5}, "PBE0-D3(BJ)_entropy_at_298_K_J_per_mol_K": 150, "ωB97M-V_Gibbs_energy_at_1_bar_kJ_per_mol": {"298 K": 121, "500 K": 88, "700 K": 56}, "D3(BJ)_dispersion's_part_of_PBE0's_value_kJ_per_mol": 11.6}, "the_broken_bond_in_PBE0-D3(BJ)": {"ligand": "NCMe", "distances_Å": {"Re–N": 2.013}, "bond_order": 0.61, "relaxed_force_constant_N_per_m": 236, "ligand's_intrinsic_charge_e": 0.08, "ligand's_Bader_charge_e": -0.1, "electronic_energy_to_part_the_unrelaxed_fragments_kJ_per_mol": 199, "their_relaxation_afterwards_kJ_per_mol": {"the rest": -5, "the ligand": 0}}, "ceilings_on_the_rate": {"method": "A rough ceiling, as no path was searched: the equilibrium constant, times the rate at which the two products would rejoin if every collision of hard spheres 5 Å across did so, and at most kT/h. A barrier to rejoining, a change of spin or the need to line up makes the real rate lower, perhaps by powers of ten. It's the forward rate alone, in the high-pressure limit, so a small molecule at a reactor's pressure can be far slower, and a surface far faster. The rates aren't checked against measurements, and an error of 10 kJ/mol changes one 8-fold at 300 °C. The methods share their entropies, whose error can be tenfold too, and isn't in the spread.", "200 °C": {"log10_of_the_rate_per_s": {"ωB97M-V": -0.4, "PBE0-D3(BJ)": -2.4, "r²SCAN-D4": -2.8, "ωB97M(2)": -2.1, "CCSD(T)": -1.0}, "spread_across_methods_in_powers_of_ten": 2.4, "in_ωB97M-V": {"set_by": "the products' parting", "ΔH_kJ_per_mol": 163, "log10_of_the_prefactor_of_exp(−ΔH/RT)_per_s": 17.6}}, "300 °C": {"log10_of_the_rate_per_s": {"ωB97M-V": 2.8, "PBE0-D3(BJ)": 1.1, "r²SCAN-D4": 0.8, "ωB97M(2)": 1.4, "CCSD(T)": 2.3}, "spread_across_methods_in_powers_of_ten": 2.0, "in_ωB97M-V": {"set_by": "the products' parting", "ΔH_kJ_per_mol": 162, "log10_of_the_prefactor_of_exp(−ΔH/RT)_per_s": 17.5}}, "400 °C": {"log10_of_the_rate_per_s": {"ωB97M-V": 5.1, "PBE0-D3(BJ)": 3.6, "r²SCAN-D4": 3.4, "ωB97M(2)": 3.9, "CCSD(T)": 4.6}, "spread_across_methods_in_powers_of_ten": 1.7, "in_ωB97M-V": {"set_by": "the products' parting", "ΔH_kJ_per_mol": 160, "log10_of_the_prefactor_of_exp(−ΔH/RT)_per_s": 17.5}}}, "species": [{"species": "ReCp(CO)2(NCMe)", "name": "(acetonitrile)dicarbonyl(cyclopentadienyl)rhenium", "formula": "C9H8NO2Re", "spin": "singlet", "spins_tried": ["singlet", "triplet", "quintet"], "starts_relaxed": {"by the learned potential": 44, "by DFT, until clearly higher": 6}, "in_PBE0-D3(BJ)": {"bonds_to_the_centre": [{"ligand": "Cp", "count": 1, "binds": "by 5 of its 5 possible donor atoms", "distances_Å": {"Re–C": [2.245, 2.245, 2.306, 2.307, 2.313]}, "sum_of_those_bonds'_orders": 1.34, "ligand's_intrinsic_charge_e": -0.35}, {"ligand": "CO", "count": 2, "distances_Å": {"Re–C": 1.891}, "bond_order": 1.25, "relaxed_force_constant_N_per_m": 407, "ligand's_intrinsic_charge_e": -0.17}, {"ligand": "NCMe", "count": 1, "distances_Å": {"Re–N": 2.013}, "bond_order": 0.61, "relaxed_force_constant_N_per_m": 236, "ligand's_intrinsic_charge_e": 0.08}], "angles_degrees": {"C–Re–C": [89], "C–Re–Cp": [125], "C–Re–N": [92], "Cp–Re–N": [124]}, "centre's_charge_e": {"intrinsic": 0.61, "Bader": 1.26}, "dipole_moment_D": 6.47, "highest_filled_level_eV": -5.43, "orbital_gap_eV": 4.84, "zero_point_energy_kJ_per_mol": 392.3, "entropy_at_298_K_J_per_mol_K": 491, "strongest_harmonic_infrared_bands_[cm⁻¹,km/mol]": [[811, 34], [992, 46], [1995, 1252], [2049, 1100], [2366, 226]], "atoms_Å": "Re 0.000 0.000 0.000; C 1.099 1.098 1.714; C 0.127 1.978 1.179; C -1.152 1.362 1.364; C -0.953 0.123 2.029; C 0.451 -0.037 2.261; H 2.166 1.260 1.698; H 0.315 2.939 0.728; H -2.104 1.784 1.086; H -1.728 -0.558 2.343; H 0.925 -0.861 2.769; C -0.920 0.535 -1.564; O -1.530 0.908 -2.472; C -0.555 -1.779 -0.322; O -0.936 -2.863 -0.449; C 3.953 -0.613 -2.286; C 2.709 -0.424 -1.577; N 1.708 -0.284 -1.027; H 3.796 -0.482 -3.359; H 4.343 -1.617 -2.110; H 4.695 0.115 -1.953"}}, {"species": "ReCp(CO)2", "name": "dicarbonyl(cyclopentadienyl)rhenium", "formula": "C7H5O2Re", "spin": "singlet", "spins_tried": ["singlet", "triplet", "quintet"], "electronic_energies_of_other_low_spins_over_this_one_kJ_per_mol": {"triplet": {"ωB97M-V": 24.9, "PBE0-D3(BJ)": 25.3, "r²SCAN-D4": 21.1, "ωB97M(2)": 41.5}}, "starts_relaxed": {"by the learned potential": 58, "by DFT, until clearly higher": 3}, "in_PBE0-D3(BJ)": {"bonds_to_the_centre": [{"ligand": "Cp", "count": 1, "binds": "by 5 of its 5 possible donor atoms", "distances_Å": {"Re–C": [2.175, 2.175, 2.283, 2.284, 2.301]}, "sum_of_those_bonds'_orders": 1.75, "ligand's_intrinsic_charge_e": -0.24}, {"ligand": "CO", "count": 2, "distances_Å": {"Re–C": 1.898}, "bond_order": 1.25, "relaxed_force_constant_N_per_m": 385, "ligand's_intrinsic_charge_e": -0.16}], "angles_degrees": {"C–Re–C": [91], "C–Re–Cp": [124]}, "centre's_charge_e": {"intrinsic": 0.55, "Bader": 1.07}, "dipole_moment_D": 4.25, "highest_filled_level_eV": -6.11, "orbital_gap_eV": 3.31, "zero_point_energy_kJ_per_mol": 267.4, "entropy_at_298_K_J_per_mol_K": 398, "strongest_harmonic_infrared_bands_[cm⁻¹,km/mol]": [[532, 24], [623, 38], [818, 29], [2007, 1352], [2065, 1058]], "atoms_Å": "Re 0.000 0.000 0.000; C 1.461 1.336 -0.900; C 1.381 1.757 0.468; C 1.803 0.665 1.265; C 2.205 -0.408 0.432; C 1.969 -0.001 -0.923; H 1.239 1.939 -1.766; H 1.062 2.723 0.824; H 1.810 0.649 2.345; H 2.612 -1.351 0.756; H 2.194 -0.573 -1.808; C -1.444 0.913 -0.826; O -2.233 1.532 -1.396; C -0.480 -1.622 -0.862; O -0.664 -2.595 -1.454"}}, {"species": "MeCN", "name": "acetonitrile", "formula": "C2H3N", "smiles": "CC#N", "spin": "singlet"}], "run_times": ["search over shapes, conformers and spins, with the learned potential OrbMol-v2, 3 runs (6 to 21 atoms): 12 to 241 s each on 4 vCPUs (AMD EPYC).", "PBE0-D3(BJ) relaxations and vibrations, in the DFT code (21 atoms): 1,260 s on 16 vCPUs (AMD EPYC).", "single points in four functionals, with PBE0's charges and bond orders, in the DFT code (21 atoms): 198 s on 16 vCPUs (AMD EPYC).", "PBE0-D3(BJ) relaxations and vibrations, in the DFT code (15 atoms): 1,970 s on 8 vCPUs (AMD EPYC).", "single points in four functionals, with PBE0's charges and bond orders, in the DFT code, 2 runs (15 atoms): 318 to 714 s each on 8 vCPUs (AMD EPYC).", "PBE0-D3(BJ) relaxations and vibrations, in the DFT code (6 atoms): 22 s on 4 vCPUs (AMD EPYC).", "single points in four functionals, with PBE0's charges and bond orders, in the DFT code (6 atoms): 14 s on 4 vCPUs (AMD EPYC).", "PBE0 single points without and with spin–orbit coupling, in the DFT code, 2 runs (15 to 21 atoms): 28 to 38 s each on 8 vCPUs (AMD EPYC).", "CCSD(T) in a triple-zeta basis, and MP2 in a quadruple-zeta one, in the DFT code (21 atoms): 43 s on one H200.", "CCSD(T) in a triple-zeta basis, and MP2 in a quadruple-zeta one, in the DFT code (15 atoms): 425 s on 32 vCPUs (AMD EPYC).", "PBE0 single points without and with spin–orbit coupling, in the DFT code (6 atoms): 4 s on 4 vCPUs (AMD EPYC).", "CCSD(T) in a triple-zeta basis, and MP2 in a quadruple-zeta one, in the DFT code (6 atoms): 6 s on 4 vCPUs (AMD EPYC).", "PBE0-D3(BJ) single points of the two unrelaxed fragments, in the DFT code (15 atoms): 39 s on 8 vCPUs (AMD EPYC)."]}